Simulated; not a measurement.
{"formula": "CdCN2", "space_group": "R-3m", "property": "vacancy", "of": {"defect": "N vacancy", "charge": 0}, "method": {"name": "r²SCAN supercell, relaxed in a fixed cell", "program": "dft", "known_error": "In 25 pure metals the vacancy's energy was 0.3 eV from the measured one on average and up to 1.1 eV off, and five vacancies other than O's in compounds with a gap were 0.2 to 1.1 eV too low; no alloy or metallic compound was checked, and of magnetic compounds only two oxides, whose O vacancies were 0.3 and 0.9 eV too high."}, "notes": ["It is in a supercell of 72 atoms that repeats every 10.6 Å.", "In the compound the chemical potential of N is at most its element's, and wherever it is lower, the vacancy costs less by as much.", "Only the neutral defect was calculated, though in a crystal with a gap a charged one may cost less.", "The remaining notes are on the crystal's structure and ground state.", "The gap in r²SCAN is typically 20 to 30% too narrow, by our tests."], "structure": {"cell": {"a": 3.547, "c": 14.549}, "sites": [["Cd", "3a", 0, 0, 0], ["C", "3b", 0, 0, 0.5], ["N", "6c", 0, 0, 0.4156]], "relaxed_in": "r²SCAN", "starting_structure": "a measured one from the Crystallography Open Database"}, "values": {"formation_energy_with_its_atom_put_in_its_element_eV": 2.68, "the_same_with_no_atom_moved_eV": 3.31, "element_as": "N₂ molecules", "change_of_net_moment_muB": 1.0}, "ground_state": {"method": "r²SCAN", "program": "dft", "energy_above_hull_meV_per_atom": 0, "magnetic_order": "none"}, "notes_on_the_results": {"notes": ["Relaxing moves the nearest atom, C, by 0.05 Å inwards. That counts only the distance from the site, and the whole move is up to 0.58 Å. The distances that shorten by 0.4 Å or more, to under 3.6 Å, are 1 C–Cd from 3.17 to 2.50 Å, 2 C–C from 3.55 to 3.14 Å and 2 C–N from 3.75 to 3.28 Å.", "The crystal's gap in r²SCAN is 2.78 eV, and the vacancy leaves 1.0 electrons in it, about 1.8 eV above the valence band, and 1.0 empty states in it, about 2.5 eV above the valence band.", "A learned potential (PET-OMat) gave DFT its first guess, and found no other low minimum by pushing the atoms around this vacancy. Also relaxed: the same site from the undistorted crystal, 0.14 eV higher (its largest move is C's 0.47 Å and its highest filled level lies about 1.8 eV above the valence band)."]}, "run_times": {"this_property": ["The learned potential PET-OMat, relaxations of a supercell with a vacancy (71 atoms, 1 defect position): 2.0 min on 16 vCPUs (AMD EPYC).", "r²SCAN relaxation in a fixed cell, 5 runs (9 k-points): from 35 s (72 atoms, 5 steps) to 60 s (71 atoms, spin-polarised, 7 steps) on 16 vCPUs (AMD EPYC), summing to 4.1 min.", "r²SCAN single point, 7 runs (71 atoms, spin-polarised): from 31 s (9 k-points) to 71 s (18 k-points) on 16 vCPUs (AMD EPYC), summing to 5.1 min.", "r²SCAN single point, 2 runs (4 atoms): 6 s (162 k-points) and 7 s (324 k-points) on 4 vCPUs (AMD EPYC).", "Together these used 3.0 vCPU-hours.", "Its runs, timed or not, include those on the perfect crystal, but not any shared ones behind its element's energy."]}}